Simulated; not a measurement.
{"series": "A vacancy on O's site in β-Ga2O3, at 4i (0.1733, 0, 0.0629), at each charge, as a scatterer of heat", "what_changes": "the charge", "about": "These values are gathered from the members' own records, and the series may have further members that aren't given here. A pair of members is compared in the methods that have both. The methods disagree on it if two put it in opposite orders, each by more than any stated margin, and it's otherwise too close to tell if one is within that margin. Signs are counted likewise. A percentage is null where the mean size is within the margin. Agreement between methods doesn't show that they're right.", "quantities": [{"quantity": "the thermal resistivity that 1e20 defects per cm³ add at 300 K, in m K/kW", "methods_and_checks": ["Each value is from VASP's force constants in that method, our T-matrix for one defect, and phono3py's Boltzmann equation, with our own sum over the three lowest branches. HSE06 and PBEsol take part of their force constants from r²SCAN, so the three aren't independent. Scattering by free carriers is left out, and for dopants that give them the measured added resistivity is typically four times r²SCAN's. For other impurities r²SCAN's is typically off by a factor of 1.6, either way. Both missed our pass mark of 1.5. Defects nearly always lower the conductivity, so the tally of signs says little here."], "members": [{"member": "a charge of +2", "r²SCAN": 12.0, "HSE06": 11.9, "PBEsol": 12.6}, {"member": "a charge of 0", "r²SCAN": 11.6, "HSE06": 11.0, "PBEsol": 12.4}], "agreement": {"all methods": {"on_each_member's_sign": {"agree": 2, "disagree": 0}, "on_each_pair's_order": {"agree": 1, "disagree": 0}}, "HSE06 against r²SCAN": {"on_each_member's_sign": {"agree": 2, "disagree": 0}, "on_each_pair's_order": {"agree": 1, "disagree": 0}, "mean_difference": -0.35, "mean_absolute_difference_as_percent_of_the_mean_size": 3.0, "mean_absolute_difference_in_changes_between_members_as_percent_of_their_mean_size": 125.0}, "PBEsol against r²SCAN": {"on_each_member's_sign": {"agree": 2, "disagree": 0}, "on_each_pair's_order": {"agree": 1, "disagree": 0}, "mean_difference": 0.7, "mean_absolute_difference_as_percent_of_the_mean_size": 5.9, "mean_absolute_difference_in_changes_between_members_as_percent_of_their_mean_size": 50.0}}}, {"quantity": "the fall in the conductivity, as a mean over directions, at 300 K with 1e20 defects per cm³, in per cent", "methods_and_checks": ["Each value is from VASP's force constants in that method, our T-matrix for one defect, and phono3py's Boltzmann equation, with our own sum over the three lowest branches. HSE06 and PBEsol take part of their force constants from r²SCAN, so the three aren't independent. Scattering by free carriers is left out, and for dopants that give them the measured added resistivity is typically four times r²SCAN's. For other impurities r²SCAN's is typically off by a factor of 1.6, either way. Both missed our pass mark of 1.5. Defects nearly always lower the conductivity, so the tally of signs says little here."], "members": [{"member": "a charge of +2", "r²SCAN": 18.5, "HSE06": 16.3, "PBEsol": 17.8}, {"member": "a charge of 0", "r²SCAN": 18.1, "HSE06": 15.3, "PBEsol": 17.6}], "agreement": {"margin": 1.0, "all methods": {"on_each_member's_sign": {"agree": 2, "disagree": 0}, "on_each_pair's_order": {"agree": 0, "disagree": 0, "too_close_to_tell": 1}}, "HSE06 against r²SCAN": {"on_each_member's_sign": {"agree": 2, "disagree": 0}, "on_each_pair's_order": {"agree": 0, "disagree": 0, "too_close_to_tell": 1}, "mean_difference": -2.5, "mean_absolute_difference_as_percent_of_the_mean_size": 13.7, "mean_absolute_difference_in_changes_between_members_as_percent_of_their_mean_size": null}, "PBEsol against r²SCAN": {"on_each_member's_sign": {"agree": 2, "disagree": 0}, "on_each_pair's_order": {"agree": 0, "disagree": 0, "too_close_to_tell": 1}, "mean_difference": -0.6, "mean_absolute_difference_as_percent_of_the_mean_size": 3.3, "mean_absolute_difference_in_changes_between_members_as_percent_of_their_mean_size": null}}}]}